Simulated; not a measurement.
{"formula": "K2AgIrCl6", "space_group": "R-3", "property": "electric field gradients and quadrupole couplings", "method": {"name": "r²SCAN+rVV10", "program": "dft", "known_error": "These runs use's own PAW data, which differ from the ground state's."}, "notes": ["The gradients are for atoms at rest. Vzz is the tensor's principal value of largest size. A coupling is the size of eQVzz/h, for the isotope's tabulated quadrupole moment Q (Stone, IAEA, INDC(NDS)-0833, 2021).", "Spin–orbit coupling is left out, which can move the gradients at and beside Ir. In our tests it moved some heavy elements' by next to nothing, and Bi's in Bi₂Se₃ by over half.", "The remaining notes are on the crystal's structure and ground state.", "r²SCAN+rVV10 puts Cu's and Ag's filled d levels too high, so such a compound's gap is typically 1 to 2 eV too narrow, and can close.", "With spin–orbit coupling a gap in r²SCAN+rVV10 is usually too narrow, so it needn't be nearer the real one than the gap without."], "structure": {"cell": {"a": 7.136, "c": 16.347}, "sites": [["K", "6c", 0, 0, 0.2496], ["Ag", "3a", 0, 0, 0], ["Ir", "3b", 0, 0, 0.5], ["Cl", "18f", 0.0279, 0.4472, 0.2485]], "relaxed_in": "r²SCAN+rVV10", "starting_structure": "a calculated one from the Alexandria database"}, "values": {"sites": {"K": {"Vzz_1e21_V_per_m2": 0.82, "asymmetry": 0.0, "isotope": "39K", "quadrupole_coupling_size_MHz": 1.2, "highest_NQR_line_MHz": 0.6}, "Ag": {"Vzz_1e21_V_per_m2": 0.93, "asymmetry": 0.0}, "Ir": {"Vzz_1e21_V_per_m2": -1.52, "asymmetry": 0.0, "Vzz_axis": "along c", "isotope": "191Ir", "quadrupole_coupling_size_MHz": 30.1, "highest_NQR_line_MHz": 15.0}, "Cl": {"Vzz_1e21_V_per_m2": 20.7, "asymmetry": 0.03, "isotope": "35Cl", "quadrupole_coupling_size_MHz": 41.0, "highest_NQR_line_MHz": 20.5}}}, "ground_state": {"method": "r²SCAN+rVV10", "program": "dft", "energy_above_hull_meV_per_atom": 13, "magnetic_order": "none"}, "notes_on_the_results": {"notes": ["By Löwdin's projections in the DFT code, Ir's d orbitals hold 7.67 electrons, and dxy + dx²−y² − (dxz + dyz)/2 − dz² is −0.04, with z along the axis of Vzz. These counts move charge from anions to cations, so they compare only between sites with like neighbours, and to about 0.03 electron. A positive imbalance makes Vzz more positive, but uneven p orbitals, which aren't counted, often outweigh it.", "The gradient at Ir is less sure than the known error says."]}, "run_times": {"this_property": ["r²SCAN+rVV10 single point with electric field gradients (10 atoms, 162 k-points): 15 s on 4 vCPUs (Intel Xeon).", "r²SCAN+rVV10 single point (10 atoms, 162 k-points): 42 s on 4 vCPUs (Intel Xeon).", "Together these used 3.8 vCPU-minutes."]}}